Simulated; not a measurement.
{"property": "adsorption energy", "adsorbate": "Si2H6", "adsorbate_name": "disilane", "adsorbate_formula": "H6Si2", "surface": "TiN(111), with a full layer of O in the places of the next N, and H on one O in three", "series": ["Adsorption of Si2H6 on the metals, nitrides and oxides that meet in selective deposition, changing the surface", "Adsorption of Si2H6 on TiN(111), changing how the surface is ended"], "definition": "The energy of the slab with one adsorbate, less those of the relaxed clean slab and the free adsorbate, so that a negative one means binding. It has no zero-point, thermal or spin–orbit term.", "method": "Plane-wave PAW DFT, with a dipole correction and Gaussian smearing of 0.2 eV, extrapolated to none. r²SCAN+rVV10 relaxed the slabs at a cutoff of 570 eV with a shifted 2×2 mesh, and their energies are single points with a shifted 3×3 mesh. rev-vdW-DF2 and vdW-DF2 each relaxed the lowest structure and its references again, with no search of its own (so a looser form may be lower in it) and with the slab scaled to its own lattice, at 510 eV (570 for vdW-DF2). The free adsorbate is in a box, at Γ with 0.01 eV of smearing. The DFT code's cutoffs are the middle of a smooth edge, and its single points have its search for lower electronic states. The slab's runs have no spin.", "slab": "The slab was cut from the bulk crystal, with 7 atomic layers, of which 4 are Ti. The lowest 3 are held at the bulk's places. A held layer of O covers its back. Its cell has 48 Ti, 36 N, 24 O and 4 H, and one adsorbate on one side, which is 1.08 per nm².", "search": "The learned potential PET-MAD with D3 and another learned potential proposed poses from 240 starts and 48 further moves. DFT took a few steps in 10 trials, and went on to relax 2. The search was for the whole molecule, and didn't look for its reactions, whose products may lie much lower. Starts were put in contact, so a barrier may lie between the gas and a structure here.", "known_errors": "This sort of face wasn't checked against measurements. On others r²SCAN+rVV10 mostly bound small adsorbates too strongly, with mean errors of 23% for atoms, radicals and CO on bare metals, 31% for other molecules there and 41% on bare conducting compounds. Against the RPA on its own structures, on Cu, Ru, Mo and TiN, r²SCAN+rVV10 bound molecules more strongly by 0.42 eV on average (44%, in 38 cases), and atoms and radicals by 0.45 eV (12%, in 17). rev-vdW-DF2 did so by 21% and 13%. In 70 random cases, two searches that were at least as thorough as this one differed by over 0.05 eV in five (by up to 1.2 eV, or about 50%), and in a sixth only one of them found a minimum with the molecule whole. So a lower structure is missed in a few per cent or more. In 25 cases, 1.3 to 2 times the area moved the energy by 0.02 eV on average (1%), and 0.19 at most. On ten metallic faces two more held layers moved CO's and O's energies by 0.06 eV on average (2%), and by 0.13 at most.", "notes": ["The full, ordered layer is an idealised ending."], "adsorption_energy_eV": {"r²SCAN+rVV10": -0.42, "rev-vdW-DF2": -0.39, "vdW-DF2": -0.43}, "agreement": "The 3 functionals agree on the sign. They span 0.04 eV, or 10% of r²SCAN+rVV10's value.", "in_r²SCAN+rVV10": {"geometry": {"about": "A bond here is a distance within 0.4 Å of the sum of two covalent radii, or 0.3 Å with H.", "binding": "No atom of it is within bonding distance of the surface, and it has no ordinary hydrogen bond.", "pair_that_comes_nearest_to_a_bond_ang": {"adsorbate H to surface H": 1.99}, "height_of_its_lowest_Si_over_the_outermost_O_ang": 3.08, "its_most_changed_bonds_free_and_adsorbed_ang": {"Si–Si": [[2.335, 2.342]], "Si–H": [[1.485, 1.488], [1.485, 1.487], [1.485, 1.486], [1.485, 1.486]]}, "largest_move_in_the_slab_but_for_H_ang": {"O": 0.02}, "shortest_distance_to_its_periodic_images_ang": 6.15}, "parts_of_the_energy_eV": {"straining_the_slab": 0.01, "straining_the_adsorbate": 0.05, "between_its_periodic_images_without_the_slab": 0.0, "joining_the_two_in_those_shapes": -0.48}, "rVV10's_term_within_the_whole_eV": -0.28, "bader_charges_e": {"warning": "Some basins in these runs were ill defined or lay off the nuclei, so these charges are less sure than usual.", "net_on_the_adsorbate's_atoms": 0.03}, "dipole_of_the_free_adsorbate_debye": 0.0, "work_function_clean_and_covered_eV": [3.53, 3.67], "structure": {"about": "In Å, from the slab's nearest atom, with z along the outward normal.", "cell_ang": [[10.347, 0.0, 0.0], [-5.174, 8.961, 0.0], [0.0, 0.0, 31.0]], "adsorbate": ["Si -3.41 -0.88 2.05", "H -4.50 -1.65 1.38", "H -3.84 -0.61 3.44", "H -3.25 0.42 1.34", "Si -1.41 -2.10 2.07", "H -1.54 -3.42 1.40", "H -1.00 -2.36 3.48", "H -0.30 -1.36 1.43"], "nearest_atoms_of_the_slab": ["H 0.00 0.00 0.00", "H -2.56 -4.43 0.00", "H -5.16 0.01 0.00", "O -2.58 1.53 -1.07", "O -2.58 -4.45 -0.96", "O 0.01 0.03 -0.96", "O -5.17 -2.96 -1.07", "O 0.01 -2.95 -1.07", "O -5.17 0.03 -0.97", "O -2.58 -1.46 -1.05", "Ti -4.26 -1.53 -2.09", "Ti -1.68 -2.88 -2.09", "Ti 0.91 -1.53 -2.09", "Ti -1.79 0.04 -2.09", "Ti -4.26 1.60 -2.08", "O 2.59 -1.46 -1.07", "O 0.01 -5.94 -1.07"]}}, "as_the_other_functionals_relaxed_it": {"rev-vdW-DF2": {"lattice_longer_by_percent": 0.1, "distance_from_its_H_to_H_ang": 1.96}, "vdW-DF2": {"lattice_longer_by_percent": 2.5, "distance_from_its_H_to_H_ang": 1.91}}, "orbital_levels_from_the_vacuum_eV": {"about": "An empty level within 1.2 eV of the vacuum is left out.", "r²SCAN+rVV10": {"free_adsorbate": {"highest_filled": -7.5}}}, "runs_below": "They are those on the slab with its adsorbate, and any that ran out of memory. The references' had like inputs, and are left out with their warnings. The first steps were stopped after six on purpose, which the DFT code can call a failure.", "run_times": ["relaxations with a learned potential, and not DFT (120 atoms): 22 s on one shared H100.", "search for poses with the learned potential PET-MAD-S 1.6.0 and D3 (120 atoms): 909 s on 16 vCPUs (Intel Xeon).", "r²SCAN+rVV10 first steps from several poses in the DFT code, 3 runs (120 atoms): 711 to 781 s each on 8 vCPUs (AMD EPYC, Intel Xeon).", "r²SCAN+rVV10 relaxation (120 atoms): 83 s on 8 vCPUs (AMD EPYC).", "run in the DFT code that needed more memory, 2 runs: 444 to 615 s each on 8 vCPUs (AMD EPYC, Intel Xeon).", "r²SCAN+rVV10 single point (120 atoms): 405 s on 16 vCPUs (Intel Xeon).", "r²SCAN+rVV10 single point (120 atoms): 471 s on 8 vCPUs (AMD EPYC).", "rev-vdW-DF2 relaxation (120 atoms): 453 s on 8 vCPUs (Intel Xeon).", "rev-vdW-DF2 single point (120 atoms): 447 s on 8 vCPUs (Intel Xeon).", "vdW-DF2 relaxation (120 atoms): 352 s on 8 vCPUs (AMD EPYC).", "vdW-DF2 single point (120 atoms): 483 s on 8 vCPUs (Intel Xeon)."]}